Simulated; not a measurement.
{"formula": "Ba2GaAsO", "space_group": "P2_1/m", "property": "effective masses", "method": {"name": "r²SCAN+rVV10 without spin–orbit coupling or phonons, as the bare bands' conductivity masses, averaged over each edge's carriers at 300 K", "program": "The DFT code and BoltzTraP2 26.3.1"}, "notes": ["A carrier's mass is the harmonic mean over directions.", "The distance to the next band is the least at one k-point, among the states within 0.1 eV of the edge.", "Coordinates of k are in the reciprocal axes of the conventional cell."], "caution": "Some of these results are doubtful; see the notes after them.", "values": {"electron_mass_mₑ": 0.23, "electron_masses_by_direction_mₑ": {"along b": 0.15, "at 20° from a": 0.18, "at 7° from [101]": 1.0}, "electron_density_of_states_mass_mₑ": 0.28, "effective_density_of_conduction_states_at_300_K_per_cm3": 3.7e+18, "conduction_bottom_at": "zone-boundary point k = (0.5, 0, −0.5)", "distance_to_the_next_conduction_band_eV": 0.71, "hole_mass_mₑ": 0.55, "hole_masses_by_direction_mₑ": {"along b": 0.39, "at 16° from the normal to the bc plane": 0.41, "at 16° from c": 2.1}, "hole_density_of_states_mass_mₑ": 1.4, "effective_density_of_valence_states_at_300_K_per_cm3": 4e+19, "valence_top_at": "near k = (0.48, 0.13, 0.06)", "distance_to_the_next_valence_band_eV": 0.63}, "structure": {"cell": {"a": 6.519, "b": 4.44, "c": 9.445, "beta": 100.71}, "sites": [["Ba", "2e", 0.1923, 0.25, 0.401], ["Ba", "2e", 0.6995, 0.25, 0.9379], ["Ga", "2e", 0.6692, 0.25, 0.3177], ["As", "2e", 0.1481, 0.25, 0.7795], ["O", "2e", 0.4045, 0.25, 0.1934]], "relaxed_in": "r²SCAN+rVV10", "starting_structure": "a calculated one from the Alexandria database"}, "ground_state": {"method": "r²SCAN+rVV10", "program": "dft", "energy_above_hull_meV_per_atom": 67, "magnetic_order": "none"}, "notes_on_the_results": {"notes": ["The gap of these bands, 0.16 eV, is well under HSE06's with spin–orbit coupling, 0.33, so a light band's mass is probably too light.", "The remaining notes are on the crystal's structure and ground state.", "In r²SCAN+rVV10, a gap as narrow as this crystal's is often half the real one, or less."], "on_the_method": {"known_error": "These bands' gap is far from HSE06's, which our tests don't cover, and a light band's mass can then be off by a factor of two or more."}}, "run_times": {"this_property": ["r²SCAN+rVV10 single point with band energies, 6 runs (10 atoms, 80 k-points): from 10 s (bands at 66 k-points) to 18 s (bands at 320 k-points) on 16 vCPUs (AMD EPYC), summing to 86 s.", "r²SCAN+rVV10 single point with band energies (10 atoms, 80 k-points, bands at 1 k-point): 12 s on 4 vCPUs (AMD EPYC).", "BoltzTraP2, band interpolation and Boltzmann transport (10 atoms, 2 bands, 623 irreducible k-points): 22 s on 4 vCPUs (Intel Xeon).", "Together these used 25 vCPU-minutes."]}}